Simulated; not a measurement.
{"formula": "La3FeZn", "space_group": "C2/m", "property": "altermagnetism and spin splitting", "method": {"name": "r²SCAN", "program": "dft", "known_error": "Its classing of a given order agreed with a second analysis for all 137 antiferromagnets in our tests, so it is as sure as the calculated order and structure."}, "notes": ["These values belong to the calculated collinear order, which may well not be the real one, and another order would have others.", "The remaining notes are on the crystal's structure and ground state.", "r²SCAN puts the magnetic metals Cr, Fe and Co too low in energy beside many of their compounds, so one that has been made can seem unstable, most of all where that element is among its competing phases.", "r²SCAN can give a metal moments that are too large, or that the real one lacks, and can choose the wrong order."], "caution": "The crystal's structure or ground state is in some doubt; see the notes after the results.", "structure": {"cell": {"a": 16.718, "b": 3.767, "c": 9.015, "beta": 88.45}, "sites": [["La", "4i", 0.0509, 0, 0.3038], ["La", "4i", 0.24, 0, 0.6913], ["La", "4i", 0.4018, 0, 0.0596], ["Fe", "4i", 0.219, 0, 0.0599], ["Zn", "4i", 0.4029, 0, 0.4293]], "relaxed_in": "r²SCAN", "starting_structure": "a calculated one from the Alexandria database"}, "values": {"is_altermagnet": false, "largest_spin_moment_within_a_sphere_μB": 2.58}, "ground_state": {"method": "r²SCAN", "program": "dft", "energy_above_hull_meV_per_atom": 126, "magnetic_order": "antiferromagnetic", "kind_of_order_is_decided_in_this_method": false}, "notes_on_the_results": {"notes": ["In the calculated order, spins are parallel out to 7.53 Å, and opposed in half of the Fe–Fe pairs at 8.25 Å and in none at 8.33 Å. The real crystal's pattern can be another.", "It isn't an altermagnet, since a translation takes one spin's atoms to the other's, which makes the two spins' bands the same at every k-point. None of the orders that were searched is one.", "The remaining notes are on the crystal's structure and ground state.", "The magnetic order is undecided, since the lowest states are too close to rank with confidence.", "In its magnetic order, a distortion shifts atoms by up to 0.04 Å, which is averaged out in the structure that is given."]}}